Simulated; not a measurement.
{"molecule": "TiF(NH2)", "what": "How amidofluorotitanium ionises, takes up an electron and breaks into ions, in the gas", "formula": "H2FNTi", "ligands": {"NH2": "amido"}, "about": "Each species is calculated as one molecule in vacuum, in its lowest form found. Molecules are chosen to fill series, and some have never been made.", "series": ["The ions of MF(NH2), in the gas", "The ions of Ti(NH2)X, in the gas", "The ions of TiFX, in the gas", "The ions of TiFₙ(NH2), in the gas", "The ions of TiF₂₋ₙ(NH2)ₙ, in the gas", "Ions by the loss of F from MF(NH2), in the gas", "Ions by the loss of X from Ti(NH2)X, in the gas", "Ions by the loss of F from TiFX, in the gas", "Ions by the loss of F from TiFₙ(NH2), in the gas", "Ions by the loss of NH2 from MF(NH2), in the gas", "Ions by the loss of NH2 from Ti(NH2)X, in the gas", "Ions by the loss of X from TiFX, in the gas", "Ions by the loss of NH2 from TiFₙ(NH2), in the gas"], "method": {"program": "PySCF 2.15.1, with density fitting. Our own code converges most of its orbitals, by direct minimisation, moves the atoms, and does some of its sums in a faster order.", "structures": "Relaxed in ωB97X-D3(BJ) and def2-TZVP (def2-SVP on C and H past 12 atoms), with core potentials beyond Kr, and with diffuse s and p functions for an anion. Differences of its forces gave the harmonic vibrations. Hirshfeld's charges and spins rest on spherical, spin-restricted Hartree–Fock atoms in their ground configurations, with fractional fillings.", "search": "A neutral's shapes, conformers and spins were searched with the learned potential OrbMol-v2, and then with DFT. Each ion was relaxed in its likely spins, first in def2-SVP, from the neutral's structure, from forms that the potential proposed and, with up to 8 atoms, from stretched and bent ones. It's the lowest form that any start reached, even if its bonds changed. Other isomers weren't searched for, and may lie lower.", "energies": "Differences of single points on those structures, with all electrons and scalar relativity (X2C), in x2c-TZVPPall with diffuse s, p and d functions (on H, x2c-TZVPall with a diffuse s). Each electronic state is the lowest found in ωB97X-D3(BJ), and the other methods start from it. Open shells are unrestricted, and so is a singlet where that was found to lower it. The main method is ωB97M-V, whose VV10 term is added after convergence, and B2GP-PLYP is a double hybrid. Each species has the spin that is lowest in ωB97M-V, unless all three other functionals put another lower. PBE0, and r²SCAN more so, tend to spread a hole or an extra electron too widely, which makes such ions too stable. An anion counts only if it holds its electron, in ωB97M-V and at its own structure, since the energy of one that doesn't depends on the basis.", "CCSD(T)": "On BHandHLYP's determinant of the same state, in x2c-QZVPPall with diffuse s to f functions (on H, x2c-TZVPPall with diffuse s and p). The empty orbitals are cut to the natural ones with fillings over about 10⁻⁴, and MP2 adds the rest. The valence is correlated, with the outer core of groups 1 to 12 and the filled d shell of groups 13 and 14. It isn't extrapolated to a complete basis.", "shared_terms": "Every method's value includes the same spin–orbit shift, from two-component X2C with Boettger's screening, in a split-valence basis, with 30% exact and 70% non-collinear Slater exchange, whose spin part is scaled where a transition metal's spin would otherwise change. In tests that scaling itself lowered a state by up to 0.14 eV (2% of an ionisation energy), and which states had it isn't recorded. The shift can also miss much of a degenerate level's lowering, which matters most in small radicals of heavy metals. Adiabatic values and thresholds are for 0 K, with the same unscaled zero-point energies. Vertical ones have none. An affinity is positive where the anion lies below the neutral.", "neutrals_whose_search_was_refined_in_PBE0-D3(BJ)_in_dft": ["TiF", "NH2"]}, "checks_against_measurements": ["On 24 measured vertical ionisation energies of transition metals' compounds (d⁰ and d¹⁰ halides and oxides, metallocenes and two carbonyls), ωB97M-V is off by a mean of 0.22 eV (2.3%), which passes the limit of 5% that was set beforehand, as do its trends. It had no case like this one, so this counts as unchecked.", "On 23 measured adiabatic ionisation energies of transition metals' compounds (small oxides, carbonyls, Cp compounds and three monofluorides), ωB97M-V is off by a mean of 0.22 eV (2.9%), which passes the limit of 5% that was set beforehand, as do its trends. It had no case like this one, so this counts as unchecked.", "On 36 measured adiabatic electron affinities of transition metals' compounds (mostly oxides and carbonyls, with only two halides), ωB97M-V is off by a mean of 0.20 eV (9.8%), which passes the limit of 12% that was set beforehand, as do its trends. It had no case like this one, so this counts as unchecked.", "On 14 measured vertical detachment energies (two thirds of them of metal halides' closed-shell anions), ωB97M-V is off by a mean of 0.13 eV (2.7%), but that is too few to judge. It gave no value for 1 more. Its mean signed error is -2.0%, and its largest is 0.22 eV. Its differences between related molecules are 17% off, and 5 of the 5 that are clearly not zero have the right sign. The other methods' mean errors are PBE0-D3(BJ) 11.1% on 14, r²SCAN-D4 15.0% on 14, B2GP-PLYP-D3(BJ) 5.4% on 14, CCSD(T) 1.2% on 14.", "On 16 measured thresholds of dissociative ionisation (of halomethanes, three hydrides and three carbonyls), ωB97M-V is off by a mean of 0.25 eV (2.1%), which passes the limit of 3% that was set beforehand, as do its trends. It had no case like this one, so this counts as unchecked.", "Vertical affinities and the other thresholds have no check of their own."], "check_of_the_search": "120 of these molecules, of up to 25 atoms, were drawn at random and calculated again from other starts, with twice the search. Of 63 main-group ones, 59 kept their ionisation energies and adiabatic affinity within 0.05 eV (about 0.5% of an ionisation energy), and in 1 a value changed by over 0.2 eV or only one search found the ion. Of 57 with a transition metal, 54 kept their ionisation energies and adiabatic affinity within 0.05 eV (about 0.5% of an ionisation energy), and in none a value changed by over 0.2 eV or only one search found the ion.", "check_in_a_second_code": "Psi4 1.11 repeated ωB97M-V's single points for 56 small molecules drawn at random, from its own first guess and with no search for the electronic state. Of 99 adiabatic ionisation energies and affinities, 88 agree within 0.02 eV (about 0.2% of an ionisation energy, or 1% of an affinity), and 9 differ by over 0.1 eV. In 8 of those Psi4's total energies are the higher, as they would be if it stopped in a higher state. The median difference is 0.3 meV. ", "doubts": ["Some of these results are doubtful; see the notes after them."], "ionisation": {"vertical_ionisation_energy": {"eV": {"ωB97M-V": 7.16, "PBE0-D3(BJ)": 7.21, "r²SCAN-D4": 7.19, "B2GP-PLYP-D3(BJ)": 7.18, "CCSD(T)": 7.2}, "agreement": "They agree on its sign, and span 0.05 eV (1% of ωB97M-V's).", "of_which_eV": {"spin–orbit": 0.0}}, "adiabatic_ionisation_energy": {"eV": {"ωB97M-V": 6.99, "PBE0-D3(BJ)": 7.01, "r²SCAN-D4": 7.01, "B2GP-PLYP-D3(BJ)": 7.02, "CCSD(T)": 7.04}, "agreement": "They agree on its sign, and span 0.05 eV (1% of ωB97M-V's).", "of_which_eV": {"zero-point": 0.04, "spin–orbit": 0.0}}, "the_ion's_relaxation_from_the_neutral's_structure_in_ωB97M-V_eV": -0.21, "the_orbital_that_is_emptied_in_ωB97M-V": {"percent_on": {"Ti 4s": 48, "Ti 3d": 44, "beyond the free atoms' filled and partly filled shells": 5}, "rms_radius_Å": 1.6, "without_that_electron_it_is_a": "doublet"}}, "attachment": {"vertical_electron_affinity": {"eV": {"ωB97M-V": 0.63, "PBE0-D3(BJ)": 0.51, "r²SCAN-D4": 0.47, "B2GP-PLYP-D3(BJ)": 0.49, "CCSD(T)": 0.74}, "agreement": "They agree on its sign, and span 0.27 eV (43% of ωB97M-V's).", "of_which_eV": {"spin–orbit": 0.0}}, "adiabatic_electron_affinity": {"eV": {"ωB97M-V": 0.7, "PBE0-D3(BJ)": 0.55, "r²SCAN-D4": 0.5, "B2GP-PLYP-D3(BJ)": 0.55, "CCSD(T)": 0.79}, "agreement": "They agree on its sign, and span 0.29 eV (41% of ωB97M-V's).", "of_which_eV": {"zero-point": 0.03, "spin–orbit": 0.0}}, "anion's_vertical_detachment_energy": {"eV": {"ωB97M-V": 0.72, "PBE0-D3(BJ)": 0.58, "r²SCAN-D4": 0.54, "B2GP-PLYP-D3(BJ)": 0.56, "CCSD(T)": 0.81}, "agreement": "They agree on its sign, and span 0.27 eV (38% of ωB97M-V's).", "of_which_eV": {"spin–orbit": 0.0}}, "the_ion's_relaxation_from_the_neutral's_structure_in_ωB97M-V_eV": -0.04, "the_extra_electron's_orbital_in_the_relaxed_anion_in_ωB97M-V": {"percent_on": {"Ti 4s": 62, "Ti 3d": 24, "beyond the free atoms' filled and partly filled shells": 12}, "rms_radius_Å": 2.5, "without_that_electron_it_is_a": "triplet"}}, "breaking": {"a_threshold_is": "The least energy that an electron has to bring, for two parts at rest in their lowest forms. An ion can appear later than that, since no barrier or rate of breaking is calculated, and attachment happens only at the molecule's resonances, which aren't calculated either. A negative threshold means that the step gives out energy. To break a bond into neutrals or an ion pair, an electron usually has to excite the molecule first, which can take several eV more than the energy given. Only the breaks that are listed were calculated, and another, such as one within a ligand or the loss of H2 or HX, may need less.", "breaks": [{"parts": [{"species": "Ti(NH2)", "name": "amidotitanium", "spins": {"Ti(NH2)": "quartet", "Ti(NH2)⁺": "triplet", "Ti(NH2)⁻": "triplet"}, "in_ωB97M-V_eV": {"adiabatic ionisation energy": 6.16, "adiabatic electron affinity": 0.73}}, {"species": "F", "name": "fluorine atom", "spins": {"F": "doublet", "F⁺": "triplet", "F⁻": "singlet"}, "in_ωB97M-V_eV": {"adiabatic ionisation energy": 17.43, "adiabatic electron affinity": 3.34}}], "thresholds": [{"bond dissociation energy at 0 K": "TiF(NH2) → Ti(NH2) + F", "eV": {"ωB97M-V": 6.47, "PBE0-D3(BJ)": 6.33, "r²SCAN-D4": 6.52, "B2GP-PLYP-D3(BJ)": 6.52, "CCSD(T)": 6.64}, "agreement": "They agree on its sign, and span 0.31 eV (5% of ωB97M-V's).", "of_which_eV": {"zero-point": -0.06, "spin–orbit": 0.0}}, {"dissociative ionisation": "e⁻ + TiF(NH2) → Ti(NH2)⁺ + F + 2 e⁻", "eV": {"ωB97M-V": 12.63, "PBE0-D3(BJ)": 12.63, "r²SCAN-D4": 12.92, "B2GP-PLYP-D3(BJ)": 12.73, "CCSD(T)": 12.93}, "agreement": "They agree on its sign, and span 0.30 eV (2% of ωB97M-V's).", "of_which_eV": {"zero-point": -0.04, "spin–orbit": 0.0}, "dissociation_energy_of_TiF(NH2)⁺_into_these_in_ωB97M-V_eV": 5.64}, {"dissociative ionisation": "e⁻ + TiF(NH2) → Ti(NH2) + F⁺ + 2 e⁻", "eV": {"ωB97M-V": 23.9, "PBE0-D3(BJ)": 23.76, "r²SCAN-D4": 24.05, "B2GP-PLYP-D3(BJ)": 23.89, "CCSD(T)": 23.96}, "agreement": "They agree on its sign, and span 0.29 eV (1% of ωB97M-V's).", "of_which_eV": {"zero-point": -0.06, "spin–orbit": 0.0}, "dissociation_energy_of_TiF(NH2)⁺_into_these_in_ωB97M-V_eV": 16.91}, {"dissociative attachment": "e⁻ + TiF(NH2) → Ti(NH2)⁻ + F", "eV": {"ωB97M-V": 5.75, "PBE0-D3(BJ)": 5.77, "r²SCAN-D4": 6.05, "B2GP-PLYP-D3(BJ)": 5.84, "CCSD(T)": 5.78}, "agreement": "They agree on its sign, and span 0.30 eV (5% of ωB97M-V's).", "of_which_eV": {"zero-point": -0.09, "spin–orbit": 0.0}, "dissociation_energy_of_TiF(NH2)⁻_into_these_in_ωB97M-V_eV": 6.45}, {"dissociative attachment": "e⁻ + TiF(NH2) → Ti(NH2) + F⁻", "eV": {"ωB97M-V": 3.14, "PBE0-D3(BJ)": 3.11, "r²SCAN-D4": 3.24, "B2GP-PLYP-D3(BJ)": 3.16, "CCSD(T)": 3.29}, "agreement": "They agree on its sign, and span 0.18 eV (6% of ωB97M-V's).", "of_which_eV": {"zero-point": -0.06, "spin–orbit": 0.0}, "dissociation_energy_of_TiF(NH2)⁻_into_these_in_ωB97M-V_eV": 3.84}, {"ion pair": "e⁻ + TiF(NH2) → Ti(NH2)⁺ + F⁻ + e⁻", "eV": {"ωB97M-V": 9.29, "PBE0-D3(BJ)": 9.41, "r²SCAN-D4": 9.63, "B2GP-PLYP-D3(BJ)": 9.38, "CCSD(T)": 9.58}, "agreement": "They agree on its sign, and span 0.34 eV (4% of ωB97M-V's).", "of_which_eV": {"zero-point": -0.04, "spin–orbit": 0.0}}]}, {"parts": [{"species": "TiF", "name": "titanium monofluoride", "spins": {"TiF": "quartet", "TiF⁺": "triplet", "TiF⁻": "triplet"}, "in_ωB97M-V_eV": {"adiabatic ionisation energy": 6.82, "adiabatic electron affinity": 0.97}}, {"species": "NH2", "name": "amino radical", "spins": {"NH2": "doublet", "NH2⁺": "triplet", "NH2⁻": "singlet"}, "in_ωB97M-V_eV": {"adiabatic ionisation energy": 11.11, "adiabatic electron affinity": 0.67}}], "thresholds": [{"bond dissociation energy at 0 K": "TiF(NH2) → TiF + NH2", "eV": {"ωB97M-V": 4.0, "PBE0-D3(BJ)": 3.91, "r²SCAN-D4": 3.95, "B2GP-PLYP-D3(BJ)": 4.04, "CCSD(T)": 4.19}, "agreement": "They agree on its sign, and span 0.28 eV (7% of ωB97M-V's).", "of_which_eV": {"zero-point": -0.14, "spin–orbit": 0.0}}, {"dissociative ionisation": "e⁻ + TiF(NH2) → TiF⁺ + NH2 + 2 e⁻", "eV": {"ωB97M-V": 10.82, "PBE0-D3(BJ)": 10.91, "r²SCAN-D4": 11.08, "B2GP-PLYP-D3(BJ)": 10.93, "CCSD(T)": 11.12}, "agreement": "They agree on its sign, and span 0.30 eV (3% of ωB97M-V's).", "of_which_eV": {"zero-point": -0.13, "spin–orbit": 0.0}, "dissociation_energy_of_TiF(NH2)⁺_into_these_in_ωB97M-V_eV": 3.83}, {"dissociative ionisation": "e⁻ + TiF(NH2) → TiF + NH2⁺ + 2 e⁻", "eV": {"ωB97M-V": 15.11, "PBE0-D3(BJ)": 15.0, "r²SCAN-D4": 15.03, "B2GP-PLYP-D3(BJ)": 15.13, "CCSD(T)": 15.32}, "agreement": "They agree on its sign, and span 0.32 eV (2% of ωB97M-V's).", "of_which_eV": {"zero-point": -0.2, "spin–orbit": 0.0}, "dissociation_energy_of_TiF(NH2)⁺_into_these_in_ωB97M-V_eV": 8.12}, {"dissociative attachment": "e⁻ + TiF(NH2) → TiF⁻ + NH2", "eV": {"ωB97M-V": 3.03, "PBE0-D3(BJ)": 3.11, "r²SCAN-D4": 3.22, "B2GP-PLYP-D3(BJ)": 3.13, "CCSD(T)": 3.11}, "agreement": "They agree on its sign, and span 0.19 eV (6% of ωB97M-V's).", "of_which_eV": {"zero-point": -0.14, "spin–orbit": 0.0}, "dissociation_energy_of_TiF(NH2)⁻_into_these_in_ωB97M-V_eV": 3.74}, {"dissociative attachment": "e⁻ + TiF(NH2) → TiF + NH2⁻", "eV": {"ωB97M-V": 3.33, "PBE0-D3(BJ)": 3.37, "r²SCAN-D4": 3.41, "B2GP-PLYP-D3(BJ)": 3.4, "CCSD(T)": 3.47}, "agreement": "They agree on its sign, and span 0.14 eV (4% of ωB97M-V's).", "of_which_eV": {"zero-point": -0.15, "spin–orbit": 0.0}, "dissociation_energy_of_TiF(NH2)⁻_into_these_in_ωB97M-V_eV": 4.03}, {"ion pair": "e⁻ + TiF(NH2) → TiF⁺ + NH2⁻ + e⁻", "eV": {"ωB97M-V": 10.15, "PBE0-D3(BJ)": 10.37, "r²SCAN-D4": 10.55, "B2GP-PLYP-D3(BJ)": 10.29, "CCSD(T)": 10.4}, "agreement": "They agree on its sign, and span 0.40 eV (4% of ωB97M-V's).", "of_which_eV": {"zero-point": -0.14, "spin–orbit": 0.0}}]}], "notes": ["In ωB97M-V the lowest dissociative ionisation here is e⁻ + TiF(NH2) → TiF⁺ + NH2 + 2 e⁻, at 10.82 eV. It's the lowest in the other methods too.", "In ωB97M-V the lowest dissociative attachment here is e⁻ + TiF(NH2) → TiF⁻ + NH2, at 3.03 eV. It's the lowest in the other methods too."]}, "structures": [{"species": "TiF(NH2)", "spin": "triplet", "⟨S²⟩_in_ωB97M-V": 2.0, "spins_relaxed": ["singlet", "triplet"], "electronic_energies_of_other_low_spins_over_this_one_eV": {"singlet": {"ωB97M-V": 0.32, "PBE0-D3(BJ)": 0.42, "r²SCAN-D4": 0.42, "B2GP-PLYP-D3(BJ)": 0.39, "note": "This is a mixture of spins (⟨S²⟩ is 1.00 in ωB97M-V), so the pure singlet's gap may differ much. It's probably about twice as large."}}, "starts_relaxed": {"by the learned potential": 50, "by DFT": 10}, "in_ωB97X-D3(BJ)": {"parts": [{"part": "Ti", "count": 1, "Hirshfeld_charge_e": 0.5, "Hirshfeld_spin": 1.97}, {"part": "F", "count": 1, "distances_Å": {"Ti–F": 1.817}, "Hirshfeld_charge_e": -0.31, "Hirshfeld_spin": 0.02}, {"part": "NH2", "count": 1, "distances_Å": {"Ti–N": 1.918}, "Hirshfeld_charge_e": -0.19, "Hirshfeld_spin": 0.02}], "angles_degrees": {"F–Ti–N": [136]}, "zero_point_energy_eV": 0.699, "harmonic_wavenumbers_cm⁻¹": "125 128 430 516 630 710 1556 3543 3641", "atoms_Å": "Ti 0.000 0.000 0.000; F 1.389 -1.109 -0.379; N -1.804 -0.202 0.618; H -2.318 -1.048 0.825; H -2.419 0.584 0.803"}}, {"species": "TiF(NH2)⁺", "spin": "doublet", "⟨S²⟩_in_ωB97M-V": 0.76, "spins_relaxed": ["doublet", "quartet"], "starts_relaxed": {"by the learned potential": 24, "by DFT": 7}, "in_ωB97X-D3(BJ)": {"parts": [{"part": "Ti", "count": 1, "Hirshfeld_charge_e": 1.15, "Hirshfeld_spin": 1.02}, {"part": "F", "count": 1, "distances_Å": {"Ti–F": 1.734}, "Hirshfeld_charge_e": -0.19, "Hirshfeld_spin": 0.0}, {"part": "NH2", "count": 1, "distances_Å": {"Ti–N": 1.834}, "Hirshfeld_charge_e": 0.04, "Hirshfeld_spin": -0.03}], "angles_degrees": {"F–Ti–N": [124]}, "zero_point_energy_eV": 0.736, "harmonic_wavenumbers_cm⁻¹": "158 278 532 676 773 819 1552 3501 3583", "atoms_Å": "Ti 0.000 0.000 0.000; F 1.083 -1.314 -0.329; N -1.749 -0.200 0.515; H -2.179 -1.116 0.633; H -2.442 0.514 0.730"}}, {"species": "TiF(NH2)⁻", "spin": "doublet", "⟨S²⟩_in_ωB97M-V": 0.79, "spins_relaxed": ["doublet", "quartet"], "electronic_energies_of_other_low_spins_over_this_one_eV": {"quartet": {"ωB97M-V": 0.44, "PBE0-D3(BJ)": 0.2, "r²SCAN-D4": 0.18, "B2GP-PLYP-D3(BJ)": 0.36}}, "starts_relaxed": {"by the learned potential": 40, "by DFT": 12}, "in_ωB97X-D3(BJ)": {"parts": [{"part": "Ti", "count": 1, "Hirshfeld_charge_e": -0.29, "Hirshfeld_spin": 1.02}, {"part": "F", "count": 1, "distances_Å": {"Ti–F": 1.854}, "Hirshfeld_charge_e": -0.37, "Hirshfeld_spin": 0.0}, {"part": "NH2", "count": 1, "distances_Å": {"Ti–N": 1.95}, "Hirshfeld_charge_e": -0.34, "Hirshfeld_spin": -0.02}], "angles_degrees": {"F–Ti–N": [144]}, "zero_point_energy_eV": 0.667, "harmonic_wavenumbers_cm⁻¹": "97 124 323 333 565 643 1527 3486 3654", "atoms_Å": "Ti 0.000 0.000 0.000; F 1.551 -0.973 -0.293; N -1.833 -0.097 0.657; H -2.443 -0.802 1.043; H -2.346 0.783 0.617"}}], "notes_on_the_results": {"doubts": ["In the reference determinant of CCSD(T), TiF(NH2)⁻ is a mixture of spins (⟨S²⟩ is 0.97, against 0.75 for a pure doublet), which makes CCSD(T) and B2GP-PLYP-D3(BJ) less sure.", "In the reference determinant of CCSD(T), TiF(NH2)⁻ at the neutral's structure is a mixture of spins (⟨S²⟩ is 0.99, against 0.75 for a pure doublet), which makes CCSD(T) and B2GP-PLYP-D3(BJ) less sure."]}, "run_times": ["search over shapes, conformers and spins, with the learned potential OrbMol-v2, 2 runs (4 to 5 atoms): 14 to 27 s each on 4 vCPUs (AMD EPYC).", "ωB97X-D3(BJ) relaxations of a neutral species, with its vibrations, and its single points in four functionals and with spin–orbit coupling, and its ions at that structure, its Hartree–Fock orbitals and its dipole in small fields, in PySCF, 5 runs (1 to 5 atoms): 14 to 1,344 s each on 4 vCPUs (AMD EPYC, Intel Xeon).", "CCSD(T) in a quadruple-zeta basis, in PySCF, 3 runs (5 atoms): 147 to 779 s each on 8 vCPUs (AMD EPYC).", "search over the ions' shapes, conformers and spins, with the learned potential OrbMol-v2, 3 runs (3 to 5 atoms): 15 to 22 s each on 4 vCPUs (AMD EPYC, Intel Xeon).", "ωB97X-D3(BJ) relaxations of a cation, with its vibrations, and its single points in four functionals and with spin–orbit coupling, in PySCF, 5 runs (1 to 5 atoms): 10 to 295 s each on 4 vCPUs (AMD EPYC).", "ωB97X-D3(BJ) relaxations of an anion, with its vibrations, and its single points in four functionals and with spin–orbit coupling, in PySCF, 5 runs (1 to 5 atoms): 13 to 551 s each on 4 vCPUs (AMD EPYC).", "CCSD(T) in a quadruple-zeta basis, in PySCF, 12 runs (1 to 4 atoms): 7 to 169 s each on 4 vCPUs (AMD EPYC, Intel Xeon)."]}